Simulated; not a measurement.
{"formula": "Ta4Mo3Rh", "space_group": "Pmmm", "property": "orbital make-up of the electronic states", "method": {"name": "r²SCAN, with Löwdin's projections of the states", "program": "our DFT code", "known_error": "In our tests on 61 crystals, our DFT code and VASP agreed within 0.05 eV on a centre and 1 point on a share nine times in ten, but another choice of orbitals often changes a share by 10 to 60% of itself, and typically moves a centre by 0.1 eV, or by 0.3 for an early metal's d and 0.7 for a metal's p."}, "notes": ["Our DFT code projects the states on free atoms' orbitals, made orthogonal by Löwdin's method, and our own script averages over energy, so counts and shares are approximate.", "A shell's centre is the mean energy of the middle 80% of its filled states, over all its element's atoms, and its marks are the means around their 10% and 90% points. Its count includes its share of the bonds, so a formally empty shell has one too.", "Energies are from the Fermi level, and states are counted down to −12 eV, or −17 for Ta 5d and Mo 4d. A shell may have gaps between its marks, so its centre is a mean and needn't be a level. Weight in a distant band can pull a mark far out, and the centre too.", "Densities of states are of both spins, and are converged to about 5%, except beside narrow peaks and in dips. Those at the Fermi level are averaged over about 0.1 eV, so beside a steep edge they take in its tail.", "The rest of the states lies in shells that aren't named, such as most elements' outer s, or in no orbital, as between the atoms. Most metals' empty p shells aren't projected on, so their neighbours' counts and shares take in part of that weight.", "These states are calculated without spin–orbit coupling, which would split Ta 5d."], "structure": {"cell": {"a": 3.215, "b": 4.531, "c": 9.023}, "sites": [["Ta", "1a", 0, 0, 0], ["Ta", "1c", 0, 0, 0.5], ["Ta", "2r", 0, 0.5, 0.2482], ["Mo", "1f", 0.5, 0.5, 0], ["Mo", "2s", 0.5, 0, 0.256], ["Rh", "1h", 0.5, 0.5, 0.5]], "relaxed_in": "r²SCAN", "starting_structure": "a calculated one from the Alexandria database"}, "values": {"filled_shells": {"Ta 5d": {"electrons_per_atom": 3.8, "centre_eV": -2.5, "lower_mark_eV": -4.6, "upper_mark_eV": -0.8}, "Mo 4d": {"electrons_per_atom": 5.4, "centre_eV": -2.19, "lower_mark_eV": -4.3, "upper_mark_eV": -0.6}, "Rh 4d": {"electrons_per_atom": 8.2, "centre_eV": -3.57, "lower_mark_eV": -5.0, "upper_mark_eV": -1.6}}, "states_at_the_fermi_level_per_eV_per_atom": 0.59, "mean_states_per_eV_per_atom_in_ranges_from_the_fermi_level": {"−1.5 to 0 eV": 1.0, "−0.3 to 0 eV": 0.59, "0 to 0.3 eV": 0.48, "0 to 1.5 eV": 0.59}, "shares_at_the_fermi_level_percent": {"Mo 4d": 44, "Ta 5d": 29, "Rh 4d": 10, "the rest": 16}, "states_at_the_fermi_level_per_eV_per_atom_of_its_element": {"Ta 5d": 0.35, "Mo 4d": 0.7, "Rh 4d": 0.5}}, "ground_state": {"method": "r²SCAN", "program": "our DFT code", "energy_above_hull_meV_per_atom": 10, "magnetic_order": "none"}, "notes_on_the_results": {"notes": ["Within 1.5 eV of the Fermi level the density of states, per eV and atom and averaged over about 0.1 eV, is highest (1.50) at −1.05 eV. It stays above half of that from −2.73 to −0.48 eV, which reaches beyond those 1.5 eV. Within 1.5 eV of the Fermi level it is lowest (0.44) at +0.30 eV."]}, "run_times": {"this_property": ["Our DFT code, r²SCAN single point with density of states (8 atoms, 352 k-points, 2,400-point k-mesh for the density of states): 27 s on 16 vCPUs (AMD EPYC)."]}}